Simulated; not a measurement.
{"property": "capture of carriers at a defect's level", "host": "monoclinic HfO₂", "formula": "HfO2", "space_group": "P2_1/c", "defect": "In on a site of Hf next to an interstitial H", "symbol": "In_Hf–H_i", "level": "(0/-1)", "series": ["Capture at the levels of In_Hf–H_i in monoclinic HfO₂", "Capture at the (0/-1) level of In_Hf in monoclinic HfO₂, alone and with a neighbouring defect", "Capture at the (0/-1) level of H_i in monoclinic HfO₂, alone and with a neighbouring defect"], "method": "Every value is calculated by DFT, and not measured, in our plane-wave PAW DFT code. Each is under its method's name: the screened hybrid HSE06; DD-r²SCAN, which is r²SCAN with a share of 1/ε∞ = 0.22 of unscreened exact exchange; the middle-range hybrid HISS; or plain r²SCAN, whose gap is too narrow. The cell has 144 sites, on r²SCAN's lattice, with one mean-value k-point and smooth cutoffs centred on 510 eV (HSE06 and HISS) and 540 eV (DD-r²SCAN and r²SCAN). Each charge's start came from a search of many sites, shapes and spins in r²SCAN and HSE06, on an earlier build. HSE06 relaxed those starts. To find two states that a downhill path joins, one charge's structure is then given the other charge and relaxed. Each method relaxed both states at those spins, and followed each along the line through the minima, with closed shells kept unpolarised. Lower electronic states were searched for at both minima's structures, and not at the other points. The points take a looser SCF tolerance than the default, which moved a test's energy by under 0.2 meV. Where the carrier leaves its orbital on the defect, the difference of the two curves is extended as a straight line. Levels have Kumagai and Oba's correction (Phys. Rev. B 89, 195205), and count from that method's own band edges. The ions beyond the cell are added, as a second vibration that a point charge displaces, to the relaxation energies, Huang–Rhys factors, light, barriers and cross-sections. Cross-sections follow Alkauskas, Yan and Van de Walle (Phys. Rev. B 90, 075202), on each method's anharmonic curves. All take HSE06's electron–phonon coupling with the bands within 26 meV of the edge, uncorrected for the cell's charge, and a point charge's Sommerfeld factor at HSE06's harmonic mean mass. That analysis is by our own code. There is no spin–orbit coupling, dispersion term, vibrational entropy or narrowing of the gap by vibrations.", "lab_check": {"result": "This kind missed most of the marks that were set before it was compared with measurements. Only its levels passed. The figures are HSE06's, mostly for Si, Ge and GaN, and no gate oxide or silicon nitride was checked.", "levels": "Passed in HSE06 and DD-r²SCAN, and missed in the other two. 55 of 57 were found, and missed by 0.13 eV on average (10% of the gap), and by up to 0.67. DD-r²SCAN's missed by 0.13, HISS's by 0.18 and r²SCAN's by 0.28. Differences within a host missed by 0.14 eV, which is 90% of their mean size, though those over 0.2 eV had the right sign in 93% of pairs. The only three in oxides (Ga₂O₃ and ZnO) were all about 0.4 eV too shallow (34 to 71% of their depth). HSE06's gaps of GaN and AlN are 8% too narrow, and the other hybrids' 5 to 16% too wide. Oxides' gaps may be further off.", "relaxation_energies": "Missed. 20 were too large by 0.17 eV on average (53% of the measured mean), as an offset and not a factor, and the other hybrids' were larger still. In GaN about 0.07 eV of that comes from how the measured ones are defined. Changes within a host were good to 28%, and those over 0.1 eV had the right sign in 96% of pairs. Ten phonon energies were 37% too low, largely as they leave out the ions beyond the cell.", "light": "Missed. All 16 energies were too low, by 0.45 eV on average (17%; DD-r²SCAN's missed by 12% and HISS's by 11%) and by up to 1.3 in ZnO, though changes over 0.2 eV within a host all had the right sign. Ten widths in GaN were within 11% on average, but their order was unreliable.", "cross_sections": "Missed badly. 30 of 44 got a value. The 16 that release under three times their relaxation energy were off by a median factor of 10, and by up to 10⁵. The other 14 were off by a median factor of about 6,000, and by up to 10¹⁰ or more, nearly all too low, as were all 7 at attractive centres.", "barriers": "Missed. The cross-sections' own had a value for only 11, which missed by 0.02 eV on average, or as much as their size. Of the 16 classical barriers on the curves, 8 were under 0.1 eV, and the rest were 0.12 to 2.3 eV. So a high barrier or a small cross-section here doesn't show that the real capture is slow."}, "known_error": "A random sample, of 69 levels of 25 defects, was repeated in HSE06 in a cell about twice as large, at one k-point. In gaps over 2 eV the levels moved by 0.3% of the gap on average, the relaxation energies by 1.5% of their mean and the barriers by 5% of theirs. In narrower gaps those were 1.3%, 7% and 27%, the last mostly in a few cases. Cross-sections typically moved under twofold, but at worst by over 10⁵ (in Ge). By the later, fuller set of those repeats, about one in nine distances between the minima, and one in seven Huang–Rhys factors, moved by 10% or more. Searching 26 crossings in all coordinates changed their barriers by about 20% of their mean, and lowered 5 by over 0.1 eV. In a small cell, VASP's HSE06 repeated 172 sums of the two relaxation energies to 0.3% of their mean in the wider gaps, and to 0.5% in the narrower. In one more it ended in another electronic state, and was 55% higher. A barrier that rests on an extended curve is rough. Searching 61 defects again, with three times the random moves, found a lower state at 7 of their 183 stable charges (4%).", "definitions": "Q is the mass-weighted distance along the straight line from the higher charge's minimum (x = 0) to the lower's (x = 1). A charge's relaxation energy is its energy at the other's structure above its own minimum. Its phonon energy is from the cell's curvature along Q about that minimum, and its Huang–Rhys factor counts the phonons in its relaxation. A barrier on the curves is the least classical energy at which the two states meet, with the carrier at its band's edge. Tunnelling or a crossing off the line can make a real activation energy far lower, and a repulsive centre's field adds to it. Marcus's is (released − λ)²/4λ, for the mean relaxation energy λ, where the two are within twofold. A capture is inverted if it releases more than the final charge's relaxation energy. Light's energies are vertical ones, between the level and that band's edge. They're given where they lie in the gap and both charges keep the carrier on the defect, and don't show that it glows. A width is at half height, for a Gaussian. It takes one vibration along the line for all those in the cell, and so is narrower than they would give wherever soft and stiff ones both take part. A cross-section is for direct capture by many phonons alone, into one final structure, and is the coefficient over √(3kT/m), with the density-of-states mass. It leaves out capture through excited or hydrogen-like states, other vibrations, Auger capture and light, so a real one can be far larger. The carrier is taken to be in its band, though many oxides trap holes by themselves. A host's atom between the sites, with an empty site beside it, has sometimes just swung aside by about 1 Å, with its bonds whole. A small v is a vacancy.", "notes_with_values_in_HSE06_unless_they_name_another_method": ["In this host HSE06 traps a hole with no defect, about 0.11 eV from its band's edge. So a defect binds one only by as much as its level is deeper than that.", "Some of these results are doubtful; see the notes after them."], "band_gap_eV": {"HSE06": 5.72, "DD-r²SCAN": 6.58, "HISS": 6.58, "r²SCAN": 4.59}, "level_above_valence_band_eV": {"HSE06": 5.61, "DD-r²SCAN": 6.13, "HISS": 6.37, "r²SCAN": 4.74}, "distance_between_the_minima_u½Å": {"HSE06": 2.32, "DD-r²SCAN": 2.48, "HISS": 2.46, "r²SCAN": 2.01}, "longest_move_of_an_atom_Å": {"HSE06": 0.19, "DD-r²SCAN": 0.2, "HISS": 0.2, "r²SCAN": 0.17}, "part_of_each_relaxation_energy_from_ions_beyond_the_cell_eV": 0.28, "states": [{"charge": 0, "net_spin_μB": 0, "structure_in_HSE06": "One H lies between the sites, with 1 O at 0.97 Å. One In lies on a 7-fold site of Hf, with 7 O at 2.08 to 2.38 Å and 1 H at 2.59 Å. Those two atoms are 2.59 Å apart.", "relaxation_energy_eV": {"HSE06": 1.01, "DD-r²SCAN": 1.12, "HISS": 1.14, "r²SCAN": 0.82}, "phonon_energy_meV": {"HSE06": 33, "DD-r²SCAN": 33, "HISS": 34, "r²SCAN": 33}, "Huang_Rhys_factor": {"HSE06": 25.0, "DD-r²SCAN": 28.0, "HISS": 28.0, "r²SCAN": 20.0}}, {"charge": -1, "net_spin_μB": 1, "structure_in_HSE06": "One H lies between the sites, with 1 O at 0.97 Å. One In lies on a 7-fold site of Hf, with 7 O at 2.08 to 2.37 Å and 1 H at 2.61 Å. Those two atoms are 2.61 Å apart.", "relaxation_is_a_rough_one_from_an_extended_curve_in": "HSE06, DD-r²SCAN, HISS and r²SCAN", "relaxation_energy_eV": {"HSE06": 0.77, "DD-r²SCAN": 0.9, "HISS": 0.92, "r²SCAN": 0.65}, "phonon_energy_meV": {"HSE06": 30, "DD-r²SCAN": 31, "HISS": 31, "r²SCAN": 23}, "Huang_Rhys_factor": {"HSE06": 20.0, "DD-r²SCAN": 23.0, "HISS": 24.0, "r²SCAN": 19.0}}], "electron_capture": {"reaction": "In_Hf–H_i(0) + e⁻ → In_Hf–H_i(-1)", "centre": "neutral", "energy_released_eV": {"HSE06": 0.11, "DD-r²SCAN": 0.45, "HISS": 0.2, "r²SCAN": -0.16}, "barrier_rests_on_an_extended_curve_in": "HSE06, DD-r²SCAN, HISS and r²SCAN", "barrier_on_the_curves_eV": {"DD-r²SCAN": 0.06}, "Marcus's_barrier_eV": {"HSE06": 0.17, "DD-r²SCAN": 0.08, "HISS": 0.17, "r²SCAN": 0.27}, "absorbed_light_that_frees_the_carrier_eV": {"HSE06": 1.12, "DD-r²SCAN": 1.57, "HISS": 1.34, "r²SCAN": 0.66}, "direct_multiphonon_cross_section_at_300_K_cm²": {"HSE06": 3.4e-16, "DD-r²SCAN": 1.6e-14, "HISS": 4.1e-16, "r²SCAN": 2.7e-18}, "its_range_among_the_hybrids_in_decades": 1.7, "in_HSE06": {"coupling_eV_per_u½Å": 0.091, "coupling_taken_at": "In_Hf–H_i(-1)", "Sommerfeld_factor_at_300_K": 1.0, "coefficient_at_300_K_cm³_per_s": 3.2e-09, "cross_section_cm²": {"150 K": 3.3e-17, "450 K": 1.1e-15}, "its_activation_energy_near_300_K_eV": 0.08}}, "hole_capture": {"reaction": "In_Hf–H_i(-1) + h⁺ → In_Hf–H_i(0)", "centre": "attractive", "energy_released_eV": {"HSE06": 5.61, "DD-r²SCAN": 6.13, "HISS": 6.37, "r²SCAN": 4.74}, "barrier_on_the_curves_eV": {"HSE06": "over 2.5", "DD-r²SCAN": "over 2.5", "HISS": "over 2.5", "r²SCAN": "over 2.5"}, "Marcus's_barrier_eV": {"HSE06": "over 2.5", "DD-r²SCAN": "over 2.5", "HISS": "over 2.5", "r²SCAN": "over 2.5"}, "emitted_light_eV": {"HSE06": 4.6, "DD-r²SCAN": 5.01, "HISS": 5.24, "r²SCAN": 3.92}, "its_width_at_0_K_eV": {"HSE06": 0.54, "DD-r²SCAN": 0.55, "HISS": 0.56, "r²SCAN": 0.52}, "doubts_on_the_cross_section": "In HSE06 the capture releases over three times its relaxation energy, where one vibration gives far too little, and other routes usually take over. An attractive centre often captures much faster through its hydrogen-like states.", "direct_multiphonon_cross_section_at_300_K_cm²": {"HSE06": "under 1e-24", "DD-r²SCAN": "under 1e-24", "HISS": "under 1e-24", "r²SCAN": "under 1e-24"}, "in_HSE06": {"coupling_eV_per_u½Å": 0.01, "coupling_taken_at": "In_Hf–H_i(-1)", "Sommerfeld_factor_at_300_K": 15.0}}, "agreement_between_methods": {"the_level_lies": {"in the gap's upper half": "HSE06, DD-r²SCAN and HISS", "outside the gap": "r²SCAN"}, "the_lower_barrier_on_the_curves_is": {"the electron's": "HSE06, DD-r²SCAN, HISS and r²SCAN"}, "the_electron's_capture_is": {"not inverted": "HSE06, DD-r²SCAN, HISS and r²SCAN"}, "the_hole's_capture_is": {"inverted": "HSE06, DD-r²SCAN, HISS and r²SCAN"}, "range_of_λ_among_the_hybrids_as_percent_of_its_mean": 14}, "atoms_in_HSE06": {"orbital_that_takes_the_carrier": "By Löwdin's projections at x = 0.5 and one k-point, which can make like atoms differ, it has 31% on Hf1 (mostly d), 16% on Hf4 (mostly d), 8% on Hf3 (mostly d) and 6% on Hf5 (mostly d), and 18% on the half of the atoms that is furthest from the defect.", "bonds_and_near_distances_that_change_most_Å_from_0_to_-1": ["Hf1–Hf4 3.36 → 3.20", "O13–Hf5 2.260 → 2.119", "Hf1–O11 2.123 → 2.209", "O13–Hf1 2.075 → 2.139", "O12–Hf1 2.185 → 2.243", "Hf4–O15 2.022 → 2.073", "O14–Hf4 2.113 → 2.158"], "columns": "atom | place at x = 0, in Å from the defect's middle | move to x = 1, in Å | moments at x = 0 and 1, in μB | Bader charges likewise", "nearest_atoms": ["H1 | 0.37 1.24 -0.06 | 0.05 0.03 0.02 | 0.00 0.00 | 0.59 0.59", "In1 | -0.37 -1.24 0.06 | 0.01 0.02 -0.01 | 0.00 0.00 | 2.05 2.05", "O1 | 0.78 0.54 -0.59 | 0.01 0.02 0.00 | 0.00 0.01 | -1.30 -1.31", "O2 | 1.38 2.93 0.30 | -0.08 -0.03 0.06 | 0.00 0.03 | -1.37 -1.38", "O3 | 1.48 -2.17 0.29 | 0.00 0.00 0.00 | 0.00 0.00 | -1.34 -1.34", "O4 | -1.03 -2.63 -1.43 | 0.01 0.00 0.00 | 0.00 0.00 | -1.38 -1.38", "O5 | -1.48 -2.74 1.25 | 0.01 0.00 -0.01 | 0.00 0.00 | -1.39 -1.39", "O6 | 0.42 -0.45 1.98 | 0.00 0.00 0.00 | 0.00 0.00 | -1.35 -1.35", "O7 | -1.95 0.00 1.02 | 0.00 0.00 0.00 | 0.00 0.00 | -1.40 -1.40", "O8 | -0.97 2.59 -1.39 | -0.01 0.01 0.00 | 0.00 0.00 | -1.42 -1.42", "Hf1 | 2.71 1.52 -0.42 | 0.02 0.09 -0.04 | 0.00 0.33 | 2.76 2.50", "O9 | -1.47 -0.04 -1.68 | 0.00 0.00 0.00 | 0.00 0.00 | -1.39 -1.40", "O10 | -1.39 2.49 1.21 | -0.02 0.00 0.01 | 0.00 0.00 | -1.42 -1.42", "Hf2 | 0.07 1.07 -2.65 | 0.01 0.00 0.01 | 0.00 0.01 | 2.77 2.76", "O11 | 3.23 0.03 0.99 | 0.01 0.01 0.01 | 0.00 0.01 | -1.41 -1.41", "O12 | 3.63 -0.06 -1.61 | 0.02 -0.02 -0.01 | 0.00 0.01 | -1.41 -1.41", "O13 | 4.17 2.62 -1.40 | 0.17 -0.04 -0.09 | 0.00 0.06 | -1.40 -1.45", "Hf3 | 2.99 3.64 -3.04 | 0.02 0.00 0.02 | 0.00 0.09 | 2.77 2.72", "Hf4 | 4.81 4.10 0.02 | -0.07 -0.04 -0.02 | 0.00 0.19 | 2.77 2.65", "Hf5 | 5.23 1.03 -2.62 | 0.00 -0.01 -0.01 | 0.00 0.04 | 2.77 2.75", "O14 | 5.53 4.72 1.91 | -0.01 0.00 -0.01 | 0.00 0.00 | -1.36 -1.36", "O15 | 5.96 5.59 -0.70 | -0.01 -0.01 0.00 | 0.00 0.00 | -1.36 -1.36"]}, "curves_in_HSE06": {"columns": "x | Q in u½Å | the cell's energy in eV above its own minimum, of In_Hf–H_i(0) | of In_Hf–H_i(-1). Brackets mark a point that the curve leaves out, as one charge's electrons are changing their state there or before it, and a dash one that wasn't obtained.", "points": ["-1.93 | -4.50 | 2.599 | (2.727)", "-1.41 | -3.29 | 1.397 | (1.556)", "-0.92 | -2.14 | 0.597 | (0.781)", "-0.44 | -1.02 | 0.138 | (0.342)", "0.00 | 0.00 | 0.000 | (0.204)", "0.25 | 0.58 | 0.045 | (0.190)", "0.50 | 1.16 | 0.181 | 0.114", "0.75 | 1.74 | 0.409 | 0.032", "1.00 | 2.32 | 0.730 | 0.000", "1.53 | 3.55 | 1.724 | 0.177", "1.96 | 4.56 | 2.855 | 0.618", "2.42 | 5.62 | 4.374 | 1.411", "2.89 | 6.73 | 6.289 | 2.608"]}, "host_crystal": {"primitive_cell_Å": ["5.1136 0.0000 -0.0068", "0.0000 5.1816 0.0000", "-0.8647 0.0000 5.2237"], "supercell_matrix": [[-1, 2, -1], [1, 2, 1], [2, -1, -1]], "nearest_image_Å": 12.4, "means_over_directions_in_r²SCAN": {"optical_permittivity": 4.55, "static_permittivity": 17.6, "mean_longitudinal_optical_phonon_meV": 83}, "masses_of_one_band_and_valley_in_HSE06": {"electron": {"density_of_states": 1.6, "harmonic_mean": 1.3}, "hole": {"density_of_states": 3.1, "harmonic_mean": 2.7}}}, "notes_on_the_results": {"notes_with_values_in_HSE06_unless_they_name_another_method": ["In_Hf–H_i(-1) is never the lowest charge (a negative U), by at least 1.24 eV: 0 and -2 are equal at 4.37 eV from the valence band's edge.", "In r²SCAN the level lies outside the gap, so one of the two charges would give up its carrier to a band."]}, "run_times": ["HSE06 relaxation and search for lower electronic states in our DFT code, 3 runs (145 atoms): 28 to 34 s each on one H100.", "HSE06 in our DFT code: both charges' relaxations, the points of both curves, and the searches for lower electronic states (145 atoms): 224 s on one H100.", "HSE06 relaxation of the perfect supercell, and band edges in the primitive cell, in our DFT code (144 atoms): 19 s on one H200.", "HSE06 electron–phonon couplings with the band edges in our DFT code (145 atoms): 117 s on one H100.", "DD-r²SCAN in our DFT code: both charges' relaxations, the points of both curves, and the searches for lower electronic states (145 atoms): 367 s on one H100.", "DD-r²SCAN relaxation of the perfect supercell, and band edges in the primitive cell, in our DFT code (144 atoms): 17 s on one H200.", "HISS in our DFT code: both charges' relaxations, the points of both curves, and the searches for lower electronic states (145 atoms): 385 s on one H100.", "HISS relaxation of the perfect supercell, and band edges in the primitive cell, in our DFT code (144 atoms): 49 s on one H200.", "r²SCAN in our DFT code: both charges' relaxations, the points of both curves, and the searches for lower electronic states (145 atoms): 1,352 s on 32 vCPUs (AMD EPYC 9755).", "r²SCAN relaxation of the perfect supercell, and band edges in the primitive cell, in our DFT code (144 atoms): 20 s on 32 vCPUs (AMD EPYC)."]}